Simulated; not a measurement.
{"formula": "NaCuZrS3", "space_group": "Cmcm", "property": "large polarons", "method": {"name": "r²SCAN, by Fröhlich's model and Feynman's solution of it, from the band masses, the Born charges and the vibrations at Γ", "program": "dft", "known_error": "In our tests on six simple semiconductors and halides, the electrons' coupling lay within 20% of the value that follows from measurements in five (listed by Devreese, arXiv:cond-mat/0004497) and was half of it in CuCl (whose measured phonon we took from memory), and holes, edges of d or f bands and compounds of Pb, Bi or Po weren't tested."}, "notes": ["Masses are in electron masses, at the polar phonons' energy from each band edge, and α is the Fröhlich coupling. The model leaves out short-range forces, which can trap a carrier whatever its α.", "Here k is in the reciprocal vectors of the cell that is given.", "The remaining notes are on the crystal's structure and ground state.", "r²SCAN puts Cu's and Ag's filled d levels too high, so such a compound's gap is typically 0.6 to 1.1 eV too narrow, and can close."], "caution": "Some of these results are doubtful; see the notes after them.", "structure": {"cell": {"a": 3.704, "b": 12.969, "c": 9.782}, "sites": [["Na", "4c", 0, 0.2501, 0.25], ["Cu", "4c", 0, 0.5302, 0.25], ["Zr", "4a", 0, 0, 0], ["S", "4c", 0, 0.9229, 0.25], ["S", "8f", 0, 0.3693, 0.5604]], "relaxed_in": "r²SCAN", "starting_structure": "a calculated one from the Materials Project"}, "values": {"electron_frohlich_coupling": null, "electron_polaron_binding_meV": null, "electron_polaron_mass_m_e": null, "hole_frohlich_coupling": 2.15, "hole_polaron_binding_meV": 68, "hole_polaron_mass_m_e": 1.3, "mean_longitudinal_polar_phonon_meV": 32}, "ground_state": {"method": "r²SCAN", "program": "dft", "energy_above_hull_meV_per_atom": 0, "magnetic_order": "none"}, "notes_on_the_results": {"notes": ["ε∞ is 7.80 and ε₀ is 41.2, and 1/ε∞ − 1/ε₀, as a mean over directions, is 0.102. The longitudinal polar modes that screen most lie between 20 and 42 meV.", "Electrons, at the zone-boundary point k = (0, 1, 0): the conductivity mass is 0.70, and α uses ⟨√m⟩² = 0.98. Summed over the polar modes, α is 2.18, and with a mean phonon of 31 meV the length √(ħ/2mω) is 11.1 Å. The polaron is bound by 70.5 meV, and its mass is 1.2. With the band's anisotropy, the coupling is taken to add to the polaron's mass as α = 2.85 would in a round band. By direction and band, the masses run from about 0.30 to 3.5 or more, so one mass stands for them only roughly. None of these numbers for the electrons counts as a value, since in r²SCAN another valley at Γ, or a flat stretch of the band, lies within 0.05 eV of their edge, and the model leaves that out.", "Holes, at Γ: the conductivity mass is 0.64, and α uses ⟨√m⟩² = 0.91. Summed over the polar modes, α is 2.15, and with a mean phonon of 31 meV the length √(ħ/2mω) is 11.7 Å. The polaron is bound by 68.3 meV, and its mass is 1.3. With the band's anisotropy, the coupling is taken to add to the polaron's mass as α = 3.16 would in a round band. By direction and band, the masses run from about 0.26 to 7.7 or more, so one mass stands for them only roughly. At 0.48 Å⁻¹ from this edge the band is still within 0.03 eV of it, where even the heaviest fitted mass would put it 0.12 eV away. So the band is flatter along that way than the model takes it to be, or has another valley there, and these carriers' values are rough.", "With so narrow a calculated gap, ε∞ and a light band's mass can be far off, and the polarons' values with them."]}, "run_times": {"this_property": ["r²SCAN DFPT Γ-point phonons, permittivity and Born charges with their ground state (12 atoms, 120 k-points, 675-point k-mesh for the density and further k-points of its own for the field's response): 2.2 min on 16 vCPUs (AMD EPYC).", "r²SCAN single point with band energies, 5 runs (12 atoms, 120 k-points): from 11 s (bands at 6 k-points) to 19 s (bands at 56 k-points) on 4 vCPUs (AMD EPYC), summing to 71 s.", "Together these used 40 vCPU-minutes."]}}